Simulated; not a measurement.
{"formula": "CoIrCuGe", "space_group": "F-43m", "property": "plasma frequency and Fermi velocity", "method": {"name": "r²SCAN", "program": "The DFT code and BoltzTraP2 26.3.1", "known_error": "In our tests on 28 metals, its plasma frequencies missed the measured ones by 13% in the median and were mostly too high, most of all in the magnets Fe and FeSn, at 1.7 and 2.6 times the measured."}, "notes": ["BoltzTraP2 interpolated the bands from 213 irreducible k-points. The sums over the Fermi surface are at 300 K, without spin–orbit coupling, averaged over magnetic domains. The plasma frequency is Drude's, unscreened. All electrons are taken to have one mean free path λ, which isn't calculated. Correlations that make electrons heavier are left out.", "These are the figures of the magnetic order that is given, and can change much with that order.", "The remaining notes are on the crystal's structure and ground state.", "r²SCAN puts the magnetic metals Cr, Fe and Co too low in energy beside many of their compounds, so one that has been made can seem unstable, most of all where that element is among its competing phases.", "r²SCAN can give a metal moments that are too large, or that the real one lacks, and can choose the wrong order."], "values": {"plasma_frequency_eV": 4.92, "rms_fermi_velocity_1e5_m_per_s": 6.66, "resistivity_times_mean_free_path_1e-16_ohm_m2": 13.8}, "structure": {"cell": {"a": 5.871}, "sites": [["Co", "4a", 0, 0, 0], ["Ir", "4b", 0.5, 0.5, 0.5], ["Cu", "4c", 0.25, 0.25, 0.25], ["Ge", "4d", 0.75, 0.75, 0.75]], "relaxed_in": "r²SCAN", "starting_structure": "a calculated one from the Open Quantum Materials Database"}, "ground_state": {"method": "r²SCAN", "program": "dft", "energy_above_hull_meV_per_atom": 117, "magnetic_order": "antiferromagnetic"}, "notes_on_the_results": {"notes": ["On their own k-mesh, these sums have 0.26 states per eV and atom at the Fermi level."]}, "run_times": {"this_property": ["r²SCAN single point with band energies, 3 runs (8 atoms, 864 k-points, spin-polarised): from 29 s (bands at 320 k-points) to 41 s (bands at 213 k-points) on 16 vCPUs (AMD EPYC), summing to 1.7 min.", "BoltzTraP2, band interpolation and Boltzmann transport, 2 runs (8 atoms, 12 bands): 11 s (213 irreducible k-points) and 14 s (98 irreducible k-points) on 4 vCPUs (Intel Xeon).", "Together these used 29 vCPU-minutes."]}}